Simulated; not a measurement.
{"formula": "LaCu2In2", "space_group": "C2/m", "property": "relaxed structure and formation energy", "method": {"name": "r²SCAN", "program": "dft", "known_error": "On alloys and other crystals with few anions or none in our tests, it missed measured formation enthalpies by 0.05 eV per atom and volumes by 1.5% on average. Its competing phases and elements may have used one too. Put on one zero, their energies agreed within 0.13 meV per atom in nine of ten, but about one magnetic run in fifty ended in another state."}, "notes": ["A learned potential took the relaxation's first steps, and DFT finished it. No distortion of lower symmetry was looked for, except any that an order of spins or orbitals brings, so the crystal may be unstable against one.", "The hull is built from a list of measured and predicted phases of these elements, in the same method. Most of those were relaxed by a learned potential and then loosely by DFT, which in a few left the potential's cell as it was.", "In our tests the cohesive energies of 22 transition metals missed by 0.4 eV per atom on average, and a compound carries its elements' errors in proportion.", "The states at the Fermi level are averaged over about 0.1 eV.", "The formation energy is relative to double hcp La, fcc Cu and tetragonal In.", "Our list of phases has no other structure of this formula, so none was compared."], "structure": {"cell": {"a": 10.572, "b": 4.297, "c": 4.971, "beta": 106.6}, "sites": [["La", "2a", 0, 0, 0], ["Cu", "4i", 0.2661, 0, 0.8736], ["In", "4i", 0.3519, 0, 0.4285]], "relaxed_in": "r²SCAN", "before_relaxation": {"source": "a calculated one from the Alexandria database", "space_group": "C2/m", "cell": {"a": 10.815, "b": 4.248, "c": 5.028, "beta": 106.45}, "sites": [["La", "2a", 0, 0, 0], ["Cu", "4i", 0.2699, 0, 0.8763], ["In", "4i", 0.3542, 0, 0.4317]]}}, "values": {"formation_energy_eV_per_atom": -0.381, "energy_above_hull_meV_per_atom": 25, "cohesive_energy_eV_per_atom": 3.68, "band_gap_eV": 0.0, "states_at_fermi_level_per_eV_per_atom": 0.52, "unenhanced_sommerfeld_coefficient_mJ_per_K2_per_mol_of_atoms": 1.22, "density_g_per_cm3": 7.61, "volume_Å3_per_atom": 21.64, "magnetic_order": "none", "dimensions_of_bonding": 3, "is_polar": false, "nearest_neighbours_Å": {"Cu–Cu": 2.56, "Cu–In": 2.62, "La–Cu": 3.05}, "neighbours": {"La": "6 Cu (2 at 3.05 and 4 at 3.20 Å) and 10 In (4 at 3.55, 4 at 3.68 and 2 at 3.72 Å)", "Cu": "2 Cu at 2.56 Å, 4 In (1 at 2.62, 1 at 2.65 and 2 at 2.71 Å) and 3 La (1 at 3.05 and 2 at 3.20 Å)", "In": "4 Cu (1 at 2.62, 1 at 2.65 and 2 at 2.71 Å), 3 In (1 at 3.01 and 2 at 3.26 Å) and 5 La (2 at 3.55, 2 at 3.68 and 1 at 3.72 Å)"}, "lowest_mixture_of_other_formulas": [{"formula": "LaCu5In", "space_group": "Pnnm", "share_of_atoms": 0.467, "formation_energy_eV_per_atom": -0.233, "structure_is_from": "the Materials Project"}, {"formula": "LaCuIn3", "space_group": "I4mm", "share_of_atoms": 0.333, "formation_energy_eV_per_atom": -0.489, "structure_is_by_analogy": true}, {"formula": "LaIn2", "space_group": "Imma", "share_of_atoms": 0.2, "formation_energy_eV_per_atom": -0.67, "structure_is_from": "the Materials Project"}], "energy_above_that_mixture_meV_per_atom": 25}, "notes_on_the_results": {"notes": ["The relaxed crystal is itself among the listed phases, one from Alexandria.", "No lower state came from starting with parallel or opposed spins."]}, "run_times": {"relaxation_and_ground_state": ["The learned potential PET-MAD, first guess at the structure, which DFT may not use (5 atoms): 10 s on 4 vCPUs (AMD EPYC).", "r²SCAN single point, 8 runs (5 atoms): from 9 s (320 k-points, light settings) to 23 s (864 k-points) on 4 vCPUs (AMD EPYC), summing to 1.8 min.", "r²SCAN single point, 4 runs (10 atoms, spin-polarised, light settings): from 9 s (162 k-points) to 19 s (160 k-points) on 16 vCPUs (AMD EPYC), summing to 57 s.", "r²SCAN relaxation (5 atoms, 360 k-points, 5 steps): 9 s on 16 vCPUs (AMD EPYC).", "r²SCAN single point with band energies (5 atoms, 420 k-points, bands at 551 k-points): 11 s on 16 vCPUs (AMD EPYC).", "Together these used 28 vCPU-minutes."]}}